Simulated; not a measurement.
{"formula": "Gd3MnGaS7", "space_group": "P6_3", "property": "phonon spectrum", "method": {"name": "harmonic phonons by finite displacements in r²SCAN", "program": "The DFT code for the forces and phonopy 4.13 for the interpolation, with our own scripts for the force constants and sums", "known_error": "In our tests of r²SCAN on magnetic insulators, mostly with a U, the highest optical frequency at Γ, without any longitudinal shift, was typically 1% from the measured one and at worst 35% (17 crystals), and the entropy, which lacks the spins' part, up to 22% too low (4)."}, "notes": ["The force constants are from frozen waves at 8 distinct wavevectors, on a superlattice that is at least 12 Å across.", "Its magnetic state has less symmetry than its space group, as has any distortion that comes with it, which can split modes, and where it makes two kinds of one named point, the softer is listed.", "The LO–TO splitting is from Born charges and ε∞ found by perturbation theory with PBEsol+U, on the crystal as relaxed in PBEsol+U, with a U of 3.9 eV on Mn, so the longitudinal modes and the highest frequency are less sure than the rest.", "The optical frequencies at Γ are without the shift of the longitudinal modes.", "The sums over the modes are given whether or not the crystal survives to each temperature, and leave out anharmonicity, thermal expansion and the spins' part.", "An instability between the calculated wavevectors could be missed, as could a weak one to a uniform strain.", "The Debye temperature is that of a Debye spectrum with the same mean frequency, and can lie far from the usual one, which rests on the sound waves.", "The dispersion's lines are in the reciprocal axes of the conventional cell, and run from Γ up to the wave that doubles the primitive cell. A point with * is interpolated, which is least sure for the lowest branches, and can make a real mode imaginary. At ζ = 0 the longitudinal modes have their shift for that direction. The moments make some equivalent directions unlike. Each line is only one of those, and its indices don't say which.", "The remaining notes are on the crystal's structure and ground state.", "r²SCAN can choose the wrong magnetic order, or give one to a crystal that really has none."], "caution": "The crystal's structure or ground state is in some doubt; see the notes after the results.", "structure": {"cell": {"a": 9.771, "c": 6.157}, "sites": [["Gd", "6c", 0.1519, 0.3787, 0], ["Mn", "2a", 0, 0, 0.3163], ["Ga", "2b", "1/3", "2/3", 0.4237], ["S", "2b", "1/3", "2/3", 0.7886], ["S", "6c", 0.0917, 0.5718, 0.2677], ["S", "6c", 0.1022, 0.2407, 0.5816]], "relaxed_in": "r²SCAN", "starting_structure": "a calculated one from the Materials Project"}, "values": {"has_imaginary_modes": false, "highest_frequency_cm-1": 392, "optical_frequencies_at_gamma_cm-1": [48, 70, 72, 72, 76, 76, 82, 82, 83, 85, 85, 92, 92, 92, 111, 111, 115, 115, 126, 130, 130, 137, 137, 143, 150, 162, 175, 176, 184, 184, 184, 193, 195, 195, 204, 204, 204, 204, 212, 225, 225, 228, 228, 232, 236, 236, 236, 236, 238, 253, 253, 253, 254, 254, 271, 274, 274, 282, 287, 291, 291, 346, 346, 349, 352, 355, 355, 382, 383], "highest_longitudinal_frequency_at_gamma_cm-1": 392, "frequencies_at_zone_boundary_cm-1": {"M": [42, 43, 49, 50, 64, 66, 69, 74, 74, 76, 82, 83, 86, 88, 90, 93, 98, 98, 112, 116, 116, 117, 130, 132, 136, 138, 147, 154, 162, 172, 174, 180, 186, 190, 194, 198, 198, 201, 203, 205, 209, 219, 220, 224, 229, 230, 231, 236, 238, 242, 243, 244, 244, 252, 256, 256, 272, 273, 281, 282, 284, 290, 293, 294, 346, 349, 350, 355, 357, 359, 382, 382], "L": [53, 53, 61, 61, 65, 65, 67, 67, 73, 73, 79, 79, 87, 87, 96, 96, 102, 102, 116, 116, 121, 121, 131, 131, 136, 136, 143, 143, 167, 167, 180, 180, 188, 188, 197, 197, 199, 199, 209, 209, 214, 214, 216, 216, 222, 222, 226, 226, 234, 234, 242, 242, 256, 256, 260, 260, 272, 272, 277, 277, 285, 285, 291, 291, 350, 350, 351, 351, 355, 355, 384, 384], "A": [54, 54, 58, 58, 63, 63, 64, 64, 67, 67, 89, 89, 90, 90, 90, 90, 105, 105, 115, 115, 116, 116, 136, 136, 137, 137, 138, 138, 169, 169, 180, 180, 183, 183, 192, 192, 199, 199, 213, 213, 215, 215, 219, 219, 221, 221, 233, 233, 241, 241, 241, 241, 252, 252, 258, 258, 276, 276, 276, 276, 284, 284, 289, 289, 349, 349, 351, 351, 354, 354, 386, 386]}, "dispersion_cm-1": {"(ζ, 0, 0)": {"ζ = 0": [0, 0, 0, 48, 70, 72, 72, 76, 77, 82, 82, 83, 85, 85, 91, 91, 92, 111, 113, 115, 115, 126, 130, 130, 137, 141, 143, 150, 162, 175, 176, 184, 184, 190, 193, 195, 195, 204, 204, 204, 212, 216, 225, 228, 228, 232, 236, 236, 236, 236, 238, 244, 253, 253, 254, 254, 271, 274, 274, 282, 286, 287, 291, 292, 346, 349, 352, 355, 355, 355, 382, 383], "ζ = 1/4*": [26, 27, 40, 51, 66, 69, 70, 72, 74, 79, 81, 84, 86, 88, 90, 91, 94, 111, 113, 114, 115, 122, 130, 133, 136, 137, 148, 149, 162, 173, 177, 181, 183, 190, 194, 196, 197, 201, 204, 205, 210, 218, 223, 225, 228, 230, 233, 235, 237, 239, 242, 246, 247, 251, 254, 258, 270, 275, 277, 282, 286, 288, 292, 293, 346, 349, 351, 355, 356, 358, 382, 383], "ζ = 1/2": [42, 43, 49, 50, 64, 66, 69, 74, 74, 76, 82, 83, 86, 88, 90, 93, 98, 98, 112, 116, 116, 117, 130, 132, 136, 138, 147, 154, 162, 172, 174, 180, 186, 190, 194, 198, 198, 201, 203, 205, 209, 219, 220, 224, 229, 230, 231, 236, 238, 242, 243, 244, 244, 252, 256, 256, 272, 273, 281, 282, 284, 290, 293, 294, 346, 349, 350, 355, 357, 359, 382, 382]}, "(ζ, ζ, 0)": {"ζ = 0": [0, 0, 0, 48, 70, 72, 72, 76, 77, 82, 82, 83, 85, 85, 91, 91, 92, 111, 113, 115, 115, 126, 130, 130, 137, 141, 143, 150, 162, 175, 176, 184, 184, 190, 193, 195, 195, 204, 204, 204, 212, 216, 225, 228, 228, 232, 236, 236, 236, 236, 238, 244, 253, 253, 254, 254, 271, 274, 274, 282, 286, 287, 291, 292, 346, 349, 352, 355, 355, 355, 382, 383], "ζ = 1/3*": [44, 52, 52, 54, 59, 59, 68, 68, 79, 79, 79, 81, 89, 90, 91, 94, 103, 104, 104, 115, 115, 115, 131, 131, 132, 144, 144, 158, 158, 172, 174, 183, 183, 193, 193, 195, 200, 200, 205, 205, 207, 219, 220, 226, 226, 230, 234, 234, 238, 238, 239, 249, 249, 249, 255, 255, 275, 278, 278, 280, 283, 291, 291, 295, 346, 349, 349, 357, 357, 358, 382, 382], "ζ = 1/2": [42, 43, 49, 50, 64, 66, 69, 74, 74, 76, 82, 83, 86, 88, 90, 93, 98, 98, 112, 116, 116, 117, 130, 132, 136, 138, 147, 154, 162, 172, 174, 180, 186, 190, 194, 198, 198, 201, 203, 205, 209, 219, 220, 224, 229, 230, 231, 236, 238, 242, 243, 244, 244, 252, 256, 256, 272, 273, 281, 282, 284, 290, 293, 294, 346, 349, 350, 355, 357, 359, 382, 382]}, "(0, 0, ζ)": {"ζ = 0": [0, 0, 0, 48, 70, 72, 72, 76, 76, 82, 82, 83, 85, 85, 91, 91, 93, 111, 111, 115, 115, 126, 130, 130, 137, 137, 144, 157, 162, 176, 184, 184, 184, 185, 195, 195, 204, 204, 204, 204, 208, 221, 225, 225, 228, 228, 232, 236, 236, 236, 236, 253, 253, 253, 254, 254, 266, 271, 274, 274, 287, 291, 291, 292, 346, 346, 350, 352, 355, 355, 383, 392], "ζ = 1/4*": [35, 36, 53, 59, 63, 66, 67, 68, 70, 77, 79, 83, 87, 87, 90, 91, 105, 113, 113, 116, 116, 120, 132, 134, 135, 135, 135, 159, 161, 172, 176, 179, 188, 189, 194, 197, 200, 201, 207, 209, 209, 219, 221, 222, 224, 229, 229, 230, 231, 239, 245, 250, 253, 253, 253, 254, 270, 272, 273, 286, 286, 287, 288, 288, 346, 348, 352, 353, 353, 354, 384, 390], "ζ = 1/2": [54, 54, 58, 58, 63, 63, 64, 64, 67, 67, 89, 89, 90, 90, 90, 90, 105, 105, 115, 115, 116, 116, 136, 136, 137, 137, 138, 138, 169, 169, 180, 180, 183, 183, 192, 192, 199, 199, 213, 213, 215, 215, 219, 219, 221, 221, 233, 233, 241, 241, 241, 241, 252, 252, 258, 258, 276, 276, 276, 276, 284, 284, 289, 289, 349, 349, 351, 351, 354, 354, 386, 386]}}, "density_of_states": {"bin_width_cm-1": 20, "percent_of_modes": [0, 1, 5, 9, 8, 7, 7, 2, 4, 9, 8, 9, 8, 5, 7, 0, 0, 8, 0, 3]}, "mean_frequency_cm-1": 192, "mean_frequency_by_element_cm-1": {"Gd": 98, "Mn": 149, "Ga": 188, "S": 238}, "debye_temperature_of_the_mean_frequency_K": 368, "widest_gap_cm-1": 50, "branch_groups": [{"branches": 64, "range_cm-1": [0, 295], "kinetic_energy_percent": {"S": 55, "Gd": 28}}, {"branches": 6, "range_cm-1": [345, 359], "kinetic_energy_percent": {"S": 83, "Ga": 16}}, {"branches": 2, "range_cm-1": [382, 392], "kinetic_energy_percent": {"S": 76, "Ga": 23}}], "zero_point_energy_meV_per_atom": 35.7, "vibrational_free_energy_meV_per_atom": {"50 K": 35, "100 K": 32, "200 K": 14, "298 K": -14, "600 K": -141, "1000 K": -369}, "vibrational_entropy_J_per_K_mol_atoms": {"50 K": 3.4, "100 K": 10.4, "200 K": 22.8, "298 K": 31.5, "600 K": 48.2, "1000 K": 60.8}, "isochoric_heat_capacity_J_per_K_mol_atoms": {"50 K": 6.4, "100 K": 14.1, "200 K": 20.9, "298 K": 22.9, "600 K": 24.4, "1000 K": 24.7}, "isochoric_specific_heat_at_298_K_J_per_g_K": 0.335, "mean_on_site_force_constant_N_per_m": {"Gd": 113, "Mn": 82, "Ga": 194, "S": 118}, "rms_displacement_along_one_axis_at_298_K_Å": {"Gd": 0.092, "Mn": 0.098, "Ga": 0.089, "S": 0.09}, "rms_displacement_along_one_axis_at_0_K_Å": {"Gd": 0.037, "Mn": 0.049, "Ga": 0.042, "S": 0.051}, "rms_displacement_by_axis_at_298_K_Å": {"Gd": {"c": 0.093, "perpendicular to c": 0.091}, "Mn": {"c": 0.094, "perpendicular to c": 0.1}, "Ga": {"c": 0.078, "perpendicular to c": 0.094}, "S": {"c": 0.089, "perpendicular to c": 0.09}}}, "ground_state": {"method": "r²SCAN", "program": "dft", "energy_above_hull_meV_per_atom": 1, "magnetic_order": "antiferromagnetic"}, "notes_on_the_results": {"notes": ["The zone's boundary is listed only where a wave doubles the cell. The softest mode there has 74% of its kinetic energy on Gd and 18% on S, and moves the atoms mostly perpendicular to c. Gd moves furthest.", "The forces are those of its calculated antiferromagnetic order at 0 K.", "The remaining notes are on the crystal's structure and ground state.", "Without a U, the gap in r²SCAN of a compound with moments on an open d shell can be several times too narrow."]}, "run_times": {"this_property": ["r²SCAN single point, 325 runs (spin-polarised): from 51 s (48 atoms, 32 k-points) to 4.6 min (96 atoms, 16 k-points) on 16 vCPUs, summing to 13 h.", "PBEsol+U single point, 2 runs (48 atoms, spin-polarised): 21 s (12 k-points) and 74 s (48 k-points) on 16 vCPUs (AMD EPYC).", "PBEsol+U relaxation (48 atoms, 12 k-points, spin-polarised, 7 steps): 47 s on 16 vCPUs (AMD EPYC).", "PBEsol+U single point with band energies, 3 runs (48 atoms, 48 k-points, spin-polarised): from 67 s (bands at 9 k-points) to 2.6 min (bands at 46 k-points) on 16 vCPUs (AMD EPYC), summing to 6.2 min.", "PBEsol+U DFPT permittivity and Born charges with their ground state (48 atoms, 30 k-points, further k-points of its own for the field's response, spin-polarised): 6.4 min on 16 vCPUs (AMD EPYC).", "phonopy, phonon spectrum and thermal properties from given force constants (24 atoms): 8 s on 4 vCPUs (AMD EPYC).", "phonopy, phonon density of states from given force constants (24 atoms): 4 s on 4 vCPUs (AMD EPYC).", "phonopy, phonon dispersion from given force constants (24 atoms): 1 s on 4 vCPUs (AMD EPYC).", "Together these used 215 vCPU-hours."]}}